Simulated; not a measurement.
{"formula": "Ca3SnN", "space_group": "Pm-3m", "property": "orbital make-up of the electronic states", "method": {"name": "r²SCAN, with Löwdin's projections of the states", "program": "our DFT code", "known_error": "In our tests on 61 crystals, our DFT code and VASP agreed within 0.05 eV on a centre and 1 point on a share nine times in ten, but another choice of orbitals often changes a share by 10 to 60% of itself, and typically moves a centre by 0.1 eV, or by 0.3 for an early metal's d and 0.7 for a metal's p."}, "notes": ["Our DFT code projects the states on free atoms' orbitals, made orthogonal by Löwdin's method, and our own script averages over energy, so counts and shares are approximate.", "A shell's centre is the mean energy of the middle 80% of its filled states, over all its element's atoms, and its marks are the means around their 10% and 90% points. Its count includes its share of the bonds, so a formally empty shell has one too.", "What a shell has below the lowest energy that is counted, as in the 2s bands of N, O and F, is left out, so its count can be short.", "Energies are from the Fermi level, and states are counted down to −12 eV, or −17 for Sn 5s. A shell may have gaps between its marks, so its centre is a mean and needn't be a level. Weight in a distant band can pull a mark far out, and the centre too.", "Densities of states are of both spins, and are converged to about 5%, except beside narrow peaks and in dips. Those at the Fermi level are averaged over about 0.1 eV, so beside a steep edge they take in its tail.", "The rest of the states lies in shells that aren't named, such as most elements' outer s, or in no orbital, as between the atoms. Most metals' empty p shells aren't projected on, so their neighbours' counts and shares take in part of that weight.", "The empty d shell of Ca is projected on for the shares, and not for the counts.", "The d shell of Ca is wide enough to take in part of the neighbours' states, so its weight at the Fermi level can be too high.", "These states are calculated without spin–orbit coupling, which would split Sn 5p."], "caution": "The crystal's structure or ground state is in some doubt; see the notes after the results.", "values": {"filled_shells": {"Sn 5s": {"electrons_per_atom": 1.7, "centre_eV": -6.49, "lower_mark_eV": -6.8, "upper_mark_eV": -5.3}, "Sn 5p": {"electrons_per_atom": 4.1, "centre_eV": -0.89, "lower_mark_eV": -2.2, "upper_mark_eV": -0.2}, "N 2p": {"electrons_per_atom": 4.9, "centre_eV": -1.33, "lower_mark_eV": -2.3, "upper_mark_eV": -0.7}}, "states_at_the_fermi_level_per_eV_per_atom": 0.6, "mean_states_per_eV_per_atom_in_ranges_from_the_fermi_level": {"−1.5 to 0 eV": 0.95, "−0.3 to 0 eV": 0.76, "0 to 0.3 eV": 0.46, "0 to 1.5 eV": 0.13}, "shares_at_the_fermi_level_percent": {"Sn 5p": 54, "Ca 3d": 34, "N 2p": 9, "the rest": 2}, "states_at_the_fermi_level_per_eV_per_atom_of_its_element": {"Ca 3d": 0.35, "Sn 5s": 0.007, "Sn 5p": 1.62, "N 2p": 0.28}}, "structure": {"cell": {"a": 4.885}, "sites": [["Ca", "3c", 0, 0.5, 0.5], ["Sn", "1a", 0, 0, 0], ["N", "1b", 0.5, 0.5, 0.5]], "relaxed_in": "r²SCAN", "starting_structure": "a calculated one from the Alexandria database"}, "ground_state": {"method": "r²SCAN", "program": "our DFT code", "energy_above_hull_meV_per_atom": 0, "magnetic_order": "ferromagnetic"}, "notes_on_the_results": {"notes": ["Within 1.5 eV of the Fermi level the density of states, per eV and atom and averaged over about 0.1 eV, is highest (2.38) at −0.85 eV. It stays above half of that from −1.03 to −0.73 eV. Within 1.5 eV of the Fermi level it is lowest (0.002) at +1.25 eV.", "The remaining notes are on the crystal's structure and ground state.", "Learned potentials relaxed some other structures of this formula and put them higher, and DFT didn't calculate them, so one may still be lower.", "DFT often gives a metal weak moments that the real one lacks, so this one's may not be real.", "Spin–orbit coupling takes the ground state's largest spin moment from 0.27 to 0.09 μB."]}, "run_times": {"this_property": ["Our DFT code, r²SCAN single point with density of states, 2 runs (5 atoms, 7×7×7 k-mesh, 14×14×14 k-mesh for the density of states, spin-polarised): 22 to 28 s each on 4 vCPUs (AMD EPYC).", "Of these, the runs added for the analysis of the shells (methods run: r²SCAN) used 88 vCPU-seconds.", "Of these, the runs added for the analysis of the Fermi level (methods run: r²SCAN) used 1.9 vCPU-minutes.", "A calculation may also rest on runs that weren't added for it."]}}